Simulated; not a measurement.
{"what": "the Al 2p and O 1s XPS lines at a defect", "defect": "a vacancy of O", "place": "4.2 Å into the amorphous Al₂O₃ from interface 2, amorphous In₃GaZn₂O₈ over amorphous Al₂O₃", "stack": "amorphous Al₂O₃ on amorphous In₃GaZn₂O₈", "series": ["XPS lines: the O vacancy in a stack of amorphous Al₂O₃ on amorphous In₃GaZn₂O₈, by its depth at interface 2, amorphous In₃GaZn₂O₈ over amorphous Al₂O₃"], "model": "The clean cell has 270 atoms and is 11.0 × 11.0 Å in the plane. It repeats 15 Å of amorphous In₃GaZn₂O₈ and 12 Å of amorphous Al₂O₃, with no vacuum. The periodic stack has 15 Å of amorphous In₃GaZn₂O₈ and 12 Å of amorphous Al₂O₃, with two abrupt interfaces and no hydrogen. Both glasses were melted and quenched together, with walls to keep their cations from mixing, on the learned potential NEP89, and then annealed on the learned potential PET-MAD, while a restraint kept the layers from polarising along the normal. This one was chosen from 8 that r²SCAN relaxed, by their energies, gaps, built-in fields and odd coordinations. It was quenched as InGaZnO₄, and In then replaced half of the Ga, evenly in depth and on the sites with more neighbours. r²SCAN aged it by keeping whichever of 882 local disturbances lowered it, and relaxed its atoms and its period at a fixed area. The glass rearranged on that replacement, with atoms moving by up to 2.1 Å, so a site may have other neighbours than in the InGaZnO₄ stack. It is one model of many possible local structures.", "method": "XPS binding energies by ΔSCF in VASP 6.6.1, with plane waves to 420 eV and PAW potentials, in the screened hybrid HSE06, the meta-GGA r²SCAN and the GGA PBEsol, each self-consistent. A binding energy is the total energy with one core electron taken from one atom, less the ground state's, with the atoms held. The valence electrons relax about the hole. The hole is spherical and has no spin, and the other core electrons are frozen, so there are no multiplets, spin–orbit splittings, satellites or widths. The structures were relaxed beforehand in our DFT code's HSE06. The runs have the one k-point (¼, ¼, ¼). The electron leaves the cell, and the hole's periodic images are removed by this study's own solution of Komsa and Pasquarello's model, with the layers' calculated optical permittivities. That leaves a lone hole at its nearest interface, with the thick layer on each side going on for ever, and with any layer of under 8.5 Å between them as it is. No layer has free carriers. The defect has the lowest form that a search found near its site, from starts that were built by rule or proposed by learned potentials. It's named as it was built, and its bonds show what it became. Only a few of the added and near atoms have a hole. Most near ones were picked for a bond to an added atom or for the largest change of their potential in our DFT code, so they aren't typical. Each charge has the spin that a search for lower electronic states found in our DFT code, and keeps it with the hole. Of the charges that stayed at the defect, those given are up to three that HSE06 has lowest as the Fermi level crosses the upper half of the gap of amorphous In₃GaZn₂O₈, with the one at its top, and the neutral one of a bare O vacancy. None under −4 was tried, and those over +4 only for some impurities and added protons. The defect's own images are removed by that model too, with static permittivities, and its cell is lined up with the clean stack at the far atoms. The PAW files are Al_GW, Ga_d, In_d, O and Zn. VASP's warning from BRMIX comes once, as a charged cell's run starts from neutral atoms' densities, and is harmless there. Where mixing didn't settle, a run went on by direct minimisation, and any error from FEXCP is that first try's.", "known_errors": "Against measurements, this study's HSE06 values (r²SCAN's at metals) were off on average by 0.32 eV (28.4%) in 55 shifts of atoms at interfaces or defects (with the right sign in 50 of the 51 of 0.3 eV or more), 0.33 eV (12.1%) in 16 shifts between layers (with the right sign in 16 of the 16 of 0.3 eV or more) and 0.42 eV (42% of a typical shift of 1 eV) in 38 lines counted from another element's or from a metal's Fermi level. Our marks are 25% with nine right signs in ten for each of the first two groups, and 0.5 eV for the third. By those, the first misses. Without GeO₂'s values, whose miss led us to change Ge's PAW file, the first group was 0.29 eV (26.6%) off, and the first misses. 49 more measured values have no calculated one. A measured peak's assignment to a bonding is itself often inferred, and some were measured on another shell, as Ga's and Ge's 3d. Of the shifts in the first two groups, O's 12 were 0.50 eV (32.1%) off. As a test of the frozen core, HSE06's shifts between gas molecules were set against all-electron ΔSCF in PySCF: Al 2p was, on average over 2 shifts, 0.15 eV (12%) off; O 1s was, on average over 15 shifts, 0.02 eV (1%) off. In r²SCAN, a cell of twice the area moved six shifts in three clean stacks by up to 0.04 eV (4% of a shift of 1 eV), and a 4 × 4 mesh of k-points by up to 0.01. A shift between two layers includes this model's interface dipole. Its error can only be judged from the band offsets, which have the functional's own error too. Over this study's defects the size checks average 0.02, 0.03 and 0.07 eV at charges 0, ±1 and ±2 (about 9, 3 and 6% of the initial-state changes), though far-reaching forms have none. At ±3 and ±4, where few have one, the correction for the defect's images averages 0.4 eV (25%). No higher charge has one, so those are the least sure. ", "notes": ["With the defect in charge +2, 16 bonds beyond the defect's own atoms have formed or broken, so the changes include a rearrangement of the stack."], "conventions": "A shift is positive where the binding energy is higher, and counts from a layer's mean line in the clean stack: Al 2p and O 1s from that of the amorphous Al₂O₃ and O 1s from that of the amorphous In₃GaZn₂O₈. A mean line is that of the layer's regular inner atoms, with their mean initial state and the mean screening of up to three of them. A shift's initial-state part is that of the core's Kohn–Sham level in the ground state, and its final-state part is the rest, which comes from how the hole is screened. Where both layers have an element, each atom's shift counts from the layer in which it lies. No shift between the two layers is given, since this model's interface dipole is probably far from a real stack's. Each binding energy is calculated as a difference from the same line in a gas, and put on an absolute scale by the measured Al 2p at 79.33 eV in Al(C₅H₇O₂)₃ (as given in Schaaf, Lawrence Berkeley Laboratory preprint LBL-4176, 1975, on an old scale that is probably about 0.2 eV low) and O 1s at 539.9 eV in H₂O (as given in Huang, J. Chem. Theory Comput., 20, 7990, 2024). A shift uses no measured value. The valence edge of amorphous In₃GaZn₂O₈ is its bulk's, at the layer's middle in the clean stack, in each functional's own bands, and a crystal's includes spin–orbit coupling. Its distance from this cell's last filled level is our DFT code's, with r²SCAN's for PBEsol. A measurement from the Fermi level is higher by that level's height over the edge. An IAO charge is an atom's charge in our DFT code's intrinsic atomic orbitals, in HSE06, without the hole. Atoms keep their numbers in the clean stack. A depth counts from the plane that divides two layers, which an interface's own atoms can lie on either side of. Interface 1 is amorphous In₃GaZn₂O₈ under amorphous Al₂O₃. Interface 2 is amorphous In₃GaZn₂O₈ over amorphous Al₂O₃. Added atoms follow the last. A change is an atom's binding energy with the defect, less its own in the clean stack. Places in Å count from the defect's centre, with z across the layers. In the model of the images the defect is three Gaussian charges of either sign, at that centre and 4 Å above and below it, which add up to its own and are fitted to the far atoms' levels.", "mean_lines_of_the_clean_stack": [{"line": "O 1s", "layer": "amorphous In₃GaZn₂O₈", "inner_atoms": 47, "of_which_a_hole_counts_in_the_mean": 3, "shift_eV": "the zero", "O 1s binding energy from the valence edge of amorphous In₃GaZn₂O₈, eV": {"HSE06": 527.79, "r²SCAN": 528.61, "PBEsol": 528.94}, "standard_deviation_of_their_initial_state_shifts_in_PBEsol_eV": 0.36, "slope_of_the_layer's_initial_state_shifts_along_z_in_PBEsol_eV_per_nm": 0.07, "part of the line that is screening by the other layers, in the continuum model, eV": 0.03}, {"line": "Al 2p", "layer": "amorphous Al₂O₃", "inner_atoms": 25, "of_which_a_hole_counts_in_the_mean": 3, "shift_eV": "the zero", "Al 2p binding energy on a scale that puts the mean O 1s line of the amorphous Al₂O₃ at 531 eV, eV": {"HSE06": 74.49, "r²SCAN": 74.42, "PBEsol": 74.34}, "standard_deviation_of_their_initial_state_shifts_in_PBEsol_eV": 0.36, "slope_of_the_layer's_initial_state_shifts_along_z_in_PBEsol_eV_per_nm": 0.36, "part of the line that is screening by the other layers, in the continuum model, eV": -0.06}, {"line": "O 1s", "layer": "amorphous Al₂O₃", "inner_atoms": 37, "of_which_a_hole_counts_in_the_mean": 3, "shift_eV": "the zero", "standard_deviation_of_their_initial_state_shifts_in_PBEsol_eV": 0.4, "slope_of_the_layer's_initial_state_shifts_along_z_in_PBEsol_eV_per_nm": 0.36, "part of the line that is screening by the other layers, in the continuum model, eV": -0.06}], "the_same_atoms_in_the_clean_stack": [{"atom": "Al150", "place": "5.7 Å into the amorphous Al₂O₃ from interface 1", "bonds_angstrom": {"O234": 1.786, "O270": 1.846, "O219": 1.938, "O233": 1.959, "O199": 1.963, "O236": 2.068}, "iao_charge": 1.28, "Al 2p shift, eV": {"HSE06": 0.21, "r²SCAN": 0.23, "PBEsol": 0.18}, "parts_of_PBEsol's_shift_eV": {"initial_state": 0.22, "final_state": -0.04}}, {"atom": "O73", "place": "2.1 Å into the amorphous Al₂O₃ from interface 2", "bonds_angstrom": {"Al160": 1.693, "Al166": 1.706}, "bond_angles_degrees": [143], "iao_charge": -0.95, "O 1s shift, eV": {"HSE06": -1.19, "r²SCAN": -1.17, "PBEsol": -1.16}, "parts_of_PBEsol's_shift_eV": {"initial_state": -0.96, "final_state": -0.2}}, {"atom": "O234", "place": "5.1 Å into the amorphous Al₂O₃ from interface 2", "bonds_angstrom": {"Al167": 1.717, "Al158": 1.76, "Al150": 1.786}, "bond_angles_degrees": [98, 127, 131], "iao_charge": -0.91, "O 1s shift, eV": {"HSE06": 0.2, "r²SCAN": 0.2, "PBEsol": 0.19}, "parts_of_PBEsol's_shift_eV": {"initial_state": -0.07, "final_state": 0.26}}], "with_the_defect": [{"charge": "+2", "net_spin_moment_mu_B": 0, "Fermi levels at which our DFT code's HSE06 has it lowest of the charges that stayed at the defect, in eV over the valence edge of amorphous In₃GaZn₂O₈ where that layer comes nearest, in a gap of 2.26 eV": [0.0, 2.26], "place": "4.2 Å into the amorphous Al₂O₃ from interface 2", "new_bonds_angstrom": {"Ga11–O264": 2.24, "Zn44–O104": 2.25, "O99–Al158": 1.82, "O105–Al153": 1.99, "O134–Al171": 2.08, "Al147–O259": 1.8, "Al190–O211": 1.9}, "broken_bonds_angstrom": {"In12–O259": 2.5, "In40–O105": 3.07, "Zn44–O264": 2.41, "O99–Al155": 3.03, "O124–Al190": 2.77, "O134–Al179": 2.51, "Al145–O211": 2.67, "Al147–O233": 3.34, "Al168–O250": 2.51, "Al187–O249": 2.6}, "atoms_with_a_hole": [{"atom": "Al150", "which": "2.3 Å from the defect's centre", "place": "5.5 Å into the amorphous Al₂O₃ from interface 1", "bonds_angstrom": {"O234": 1.82, "O233": 1.829, "O270": 1.832, "O199": 1.88, "O219": 2.056}, "iao_charge": 1.34, "Al 2p shift, eV": {"HSE06": 1.26, "r²SCAN": 1.24, "PBEsol": 1.19}, "parts_of_PBEsol's_shift_eV": {"initial_state": 1.12, "final_state": 0.07}, "change_eV": {"HSE06": 1.05, "r²SCAN": 1.01, "PBEsol": 1.01}, "parts_of_PBEsol's_change_eV": {"initial_state": 0.9, "final_state": 0.11}}, {"atom": "O73", "which": "3.7 Å from the defect's centre", "place": "1.9 Å into the amorphous Al₂O₃ from interface 2", "bonds_angstrom": {"Al160": 1.694, "Al166": 1.703}, "bond_angles_degrees": [136], "iao_charge": -0.94, "O 1s shift, eV": {"HSE06": -0.73, "r²SCAN": -0.73, "PBEsol": -0.73}, "parts_of_PBEsol's_shift_eV": {"initial_state": -0.53, "final_state": -0.2}, "change_eV": {"HSE06": 0.46, "r²SCAN": 0.45, "PBEsol": 0.44}, "parts_of_PBEsol's_change_eV": {"initial_state": 0.44, "final_state": 0.0}}, {"atom": "O234", "which": "2.4 Å from the defect's centre", "place": "5.0 Å into the amorphous Al₂O₃ from interface 2", "bonds_angstrom": {"Al158": 1.791, "Al167": 1.796, "Al150": 1.82}, "bond_angles_degrees": [111, 116, 132], "iao_charge": -0.89, "O 1s shift, eV": {"HSE06": 1.39, "r²SCAN": 1.37, "PBEsol": 1.3}, "parts_of_PBEsol's_shift_eV": {"initial_state": 1.24, "final_state": 0.06}, "change_eV": {"HSE06": 1.19, "r²SCAN": 1.17, "PBEsol": 1.11}, "parts_of_PBEsol's_change_eV": {"initial_state": 1.31, "final_state": -0.2}}], "near_atoms_angstrom": {"O233": [-1.3, 0.55, -1.29], "Al151": [-1.59, -1.11, -0.82], "Al150": [0.27, 1.35, -1.79], "O234": [1.77, 1.36, -0.77], "O217": [-2.17, -0.98], "Al158": [2.03, 1.47, 0.99], "O139": [-2.52, -0.8, 0.65], "O249": [2.37, 1.44], "O270": [0.72, -0.15, -2.74], "O208": [-0.8, 0.21, 2.74], "O219": [-0.71, 2.8, -0.71], "Al141": [-2.36, 1.77, -0.47], "Al174": [1.06, -1.9, -2.27], "Al185": [-0.82, 1.93, 2.36], "Al166": [-2.04, -1.06, 2.29], "O108": [-2.24, 2.12, 1.32], "O267": [3.03, 0.11, 1.47], "O73": [-1.2, -2.54, 2.34]}, "PBEsol's initial-state changes of the near atoms' lines, with no hole, eV": {"O233 1s": -0.02, "Al151 2p": 0.2, "Al150 2p": 0.9, "O234 1s": 1.31, "O217 1s": 0.93, "Al158 2p": 0.68, "O139 1s": 0.48, "O249 1s": 0.09, "O270 1s": 0.53, "O208 1s": 0.51, "O219 1s": 0.75, "Al141 2p": 0.1, "Al174 2p": 0.6, "Al185 2p": 0.14, "Al166 2p": 0.37, "O108 1s": 0.6, "O267 1s": -0.12}}, {"charge": "0", "net_spin_moment_mu_B": 0, "Fermi levels at which our DFT code's HSE06 has it lowest of the charges that stayed at the defect, in eV over the valence edge of amorphous In₃GaZn₂O₈ where that layer comes nearest, in a gap of 2.26 eV": "none", "place": "4.2 Å into the amorphous Al₂O₃ from interface 2", "new_bonds_angstrom": {"O73–Al151": 1.97, "O139–Al141": 2.18}, "broken_bonds_angstrom": {"O97–Al187": 2.46, "Al151–O233": 2.66}, "atoms_with_a_hole": [{"atom": "Al150", "which": "2.3 Å from the defect's centre", "place": "5.5 Å into the amorphous Al₂O₃ from interface 1", "bonds_angstrom": {"O234": 1.791, "O270": 1.844, "O233": 1.851, "O199": 1.861, "O219": 1.944}, "iao_charge": 1.25, "Al 2p shift, eV": {"HSE06": -0.01, "r²SCAN": 0.0, "PBEsol": -0.01}, "parts_of_PBEsol's_shift_eV": {"initial_state": 0.15, "final_state": -0.16}, "change_eV": {"HSE06": -0.22, "r²SCAN": -0.23, "PBEsol": -0.19}, "parts_of_PBEsol's_change_eV": {"initial_state": -0.07, "final_state": -0.12}}, {"atom": "O73", "which": "2.8 Å from the defect's centre", "place": "2.6 Å into the amorphous Al₂O₃ from interface 2", "bonds_angstrom": {"Al160": 1.767, "Al166": 1.784, "Al151": 1.972}, "bond_angles_degrees": [90, 122, 137], "iao_charge": -0.9, "O 1s shift, eV": {"HSE06": 0.07, "r²SCAN": 0.07, "PBEsol": 0.06}, "parts_of_PBEsol's_shift_eV": {"initial_state": 0.37, "final_state": -0.31}, "change_eV": {"HSE06": 1.26, "r²SCAN": 1.24, "PBEsol": 1.23}, "parts_of_PBEsol's_change_eV": {"initial_state": 1.33, "final_state": -0.1}}, {"atom": "O234", "which": "2.3 Å from the defect's centre", "place": "5.2 Å into the amorphous Al₂O₃ from interface 2", "bonds_angstrom": {"Al167": 1.735, "Al158": 1.785, "Al150": 1.791}, "bond_angles_degrees": [102, 121, 135], "iao_charge": -0.9, "O 1s shift, eV": {"HSE06": 0.07, "r²SCAN": 0.08, "PBEsol": 0.08}, "parts_of_PBEsol's_shift_eV": {"initial_state": 0.18, "final_state": -0.1}, "change_eV": {"HSE06": -0.13, "r²SCAN": -0.12, "PBEsol": -0.11}, "parts_of_PBEsol's_change_eV": {"initial_state": 0.25, "final_state": -0.36}}], "near_atoms_angstrom": {"Al158": [1.19, 0.64], "Al151": [-1.1, -1.26, -0.16], "Al150": [1.27, -1.86], "O234": [1.72, 1.23, -0.92], "O233": [-1.56, 0.7, -1.9], "O139": [-2.5, -0.32, 0.63], "O217": [-0.08, -2.44, -1.03], "O219": [-0.52, 2.54, -0.58], "O73": [-1.04, -2.09, 1.63], "O270": [0.7, -0.26, -2.76], "O249": [0.88, 2.21, 1.62], "Al141": [-2.39, 1.56], "O208": [-0.83, 0.36, 2.93], "O267": [2.73, 0.03, 1.48], "Al166": [-2.06, -0.77, 2.27], "Al174": [1.09, -1.96, -2.28], "Al185": [-0.76, 2.05, 2.38]}, "PBEsol's initial-state changes of the near atoms' lines, with no hole, eV": {"Al158 2p": 0.09, "Al151 2p": 0.28, "Al150 2p": -0.07, "O234 1s": 0.25, "O233 1s": -0.63, "O139 1s": 0.25, "O217 1s": 0.14, "O219 1s": -0.03, "O73 1s": 1.33, "O270 1s": 0.02, "O249 1s": 0.17, "Al141 2p": -0.03, "O208 1s": 0.2, "O267 1s": -0.13, "Al166 2p": 0.69, "Al174 2p": 0.07, "Al185 2p": 0.11}}], "agreement_of_the_functionals_on_the_changes": {"margin": 0.1, "all methods": {"on_each_atom's_sign": {"agree": 6, "disagree": 0}, "on_each_pair's_order": {"agree": 12, "disagree": 0, "too_close_to_tell": 3}}, "r²SCAN against HSE06": {"on_each_atom's_sign": {"agree": 6, "disagree": 0}, "on_each_pair's_order": {"agree": 13, "disagree": 0, "too_close_to_tell": 2}, "mean_difference": -0.015, "mean_absolute_difference_as_percent_of_the_mean_size": 2.6, "mean_absolute_difference_in_changes_between_atoms_as_percent_of_their_mean_size": 2.4}, "PBEsol against HSE06": {"on_each_atom's_sign": {"agree": 6, "disagree": 0}, "on_each_pair's_order": {"agree": 12, "disagree": 0, "too_close_to_tell": 3}, "mean_difference": -0.02, "mean_absolute_difference_as_percent_of_the_mean_size": 5.1, "mean_absolute_difference_in_changes_between_atoms_as_percent_of_their_mean_size": 6.2}}, "median minutes for one hole on 32 CPUs, with each functional starting from the last one's orbitals": {"PBEsol": 5.5, "r²SCAN": 5.7, "HSE06": 56.4}, "run_times": ["single points of the ground state in VASP, in PBEsol, then r²SCAN, then HSE06, 3 runs (269 to 270 atoms): 5,388 to 7,280 s each on 32 vCPUs (AMD EPYC).", "single points with a core hole in VASP, in PBEsol, then r²SCAN, then HSE06, 18 runs (269 to 270 atoms): 2,311 to 6,034 s each on 32 vCPUs (AMD EPYC, Intel Xeon)."]}